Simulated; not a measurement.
{"material": "amorphous As₃₀Ge₃₀Te₂₈Se₁₂", "family": "selector and phase-change alloys", "design": {"base": "Ge", "second": "Se", "second_percent": 12, "third": "As", "third_percent": 30, "fourth": "Te", "fourth_percent": 28}, "nominal_atomic_percent": {"As": 30.0, "Ge": 30.0, "Se": 12.0, "Te": 28.0}, "method": "One cell of this glass, which learned potentials quenched from the melt and DFT then relaxed. One cell's values scatter about the glass's. The melts were cooled under a load, which was chosen to bring six trial glasses near their measured densities. So fast a quench leaves more disorder than a real glass has, and the composition may really crystallise or unmix. VASP then calculated the cells in r²SCAN+rVV10 at one k-point, without spin. A cell counts as relaxed if no force is over 0.15 eV/Å. A learned potential proposes how the ions follow a strain or a field, and directions in which it slides are pinned. That can leave one cell's modulus a fifth too high. The moduli are Voigt's averages, an upper bound. Neighbours are counted within 0.4 Å of the sum of their covalent radii but not across four-membered rings, and their means are over the atoms. The mean bond length averages each kind of bond's median. The formation energy is from the elements' crystals and molecules, whose runs had their own cutoff and k-meshes, with no correction. The electrons' responses are plain r²SCAN's. The spectrum is of independent electrons on a finer mesh, with the empty bands raised by HSE06's shift. Tauc's line is fitted where α is 100,000 to 400,000 per cm. The index is at 1550 nm, from that spectrum alone. The index leaves out the defects' absorption, below the Tauc gap or under 0.25 eV in r²SCAN. A nearly gapless cell's index can be a fifth from the others'.", "check_against_measurements": {"summary": "Against measurements on chalcogenide films and glasses, this method's mean error, and its root-mean-square error in a change, were: density 3% low and 4% (32 cases, and 1 with no value); Young's modulus 14% low and 20% (32 cases); index 7% high and 11% (18 cases); dielectric constant κ 4% high and 24% (8 cases, and 2 with no value); Tauc gap 22% low and 29% (27 cases). Over amorphous materials of all sorts, they were 1% high and 2% for 50 bond lengths, and 1% high and 13% for 53 coordination numbers. Between like materials the Tauc gap did no better than predicting no change. There were too few cases to judge dielectric constant κ. No formation energy or thermal conductivity was compared.", "properties": {"density": {"bar": "met", "least_change_taken_as_resolved": "10%"}, "Young's modulus": {"bar": "missed, with an error in a change of 20%, against a bar of 13% and 44% for predicting no change", "least_change_taken_as_resolved": "22%"}, "refractive index": {"bar": "missed, with an error in a change of 11%, against a bar of 3.5% and 22% for predicting no change", "least_change_taken_as_resolved": "13%"}, "mean bond length": {"bar": "missed, with an error in a change of 2.7% among films, against a bar of 2% and 22% for predicting no change", "least_change_taken_as_resolved": "4%"}, "mean coordination number": {"bar": "missed, with an error in a change of 13% (15% among films), against a bar of 10% and 69% for predicting no change", "least_change_taken_as_resolved": "17%"}}, "failed": {"Tauc gap, between like materials": "an error in a change of 29%, against a bar of 9% and 24% for predicting no change"}}, "doubts": ["Its gap in r²SCAN is under 0.25 eV on the spectrum's finer mesh, and defect levels often inflate such a cell's ε∞, which here is 14.6."], "atoms_in_the_cell": {"As": 30, "Ge": 30, "Se": 12, "Te": 28}, "density_g_per_cm3": 5.044, "youngs_modulus_gpa": 22.974, "mean_coordination": 2.88, "mean_bond_length_angstrom": 2.543, "formation_energy_ev_per_atom": 0.036, "static_dielectric_constant": 21.468, "refractive_index": 4.126, "tauc_gap_ev": 0.638, "bulk_modulus_gpa": 17.036, "shear_modulus_gpa": 9.008, "electronic_dielectric_constant": 14.597, "hse06_gap_between_levels_at_gamma_ev": 0.449, "failures": [], "structure_from_the_learned_potential": {"cubic_cell_side_angstrom": 14.244, "positions_angstrom": {"As": [[11.452, 0.534, 8.118], [13.065, 8.798, 4.66], [5.631, 10.546, 11.353], [13.072, 14.155, 4.745], [14.097, 7.281, 3.025], [1.921, 1.584, 5.389], [10.152, 7.861, 1.963], [0.103, 3.283, 0.538], [2.479, 3.998, 5.468], [1.149, 4.553, 7.443], [0.657, 11.822, 6.409], [13.894, 3.614, 2.938], [10.142, 5.869, 11.63], [4.538, 12.445, 10.169], [1.269, 9.097, 2.152], [2.215, 4.571, 0.37], [5.075, 7.241, 11.974], [7.956, 6.323, 10.552], [2.052, 12.271, 3.054], [14.202, 11.164, 2.357], [7.999, 13.091, 14.22], [9.305, 0.693, 0.897], [4.548, 3.931, 6.871], [1.757, 6.923, 7.08], [13.442, 1.255, 6.817], [3.041, 8.058, 13.114], [3.173, 3.285, 12.757], [3.158, 10.015, 11.639], [4.29, 4.172, 9.369], [3.739, 3.652, 2.15]], "Ge": [[1.847, 7.46, 9.475], [10.771, 8.041, 4.321], [2.131, 4.03, 10.65], [12.948, 11.392, 7.883], [4.656, 1.457, 6.977], [0.419, 1.353, 3.495], [8.306, 7.313, 6.44], [4.137, 11.285, 1.934], [5.498, 5.483, 1.59], [4.125, 6.621, 9.742], [9.433, 3.598, 12.237], [13.651, 7.445, 6.607], [9.384, 13.842, 3.079], [0.008, 11.287, 14.157], [1.035, 9.758, 10.01], [4.035, 7.972, 4.597], [5.992, 13.223, 1.624], [6.424, 9.471, 9.242], [10.012, 11.66, 0.342], [10.957, 1.095, 4.345], [12.759, 3.68, 11.48], [6.609, 12.839, 8.933], [7.581, 9.171, 2.823], [12.426, 7.41, 1.231], [9.187, 5.337, 3.183], [4.297, 8.982, 0.808], [7.626, 2.384, 1.558], [7.739, 0.058, 11.986], [11.733, 10.249, 11.822], [0.736, 13.863, 7.798]], "Se": [[10.506, 11.746, 2.683], [7.154, 13.295, 3.796], [9.35, 9.44, 5.595], [10.255, 5.925, 5.474], [11.228, 2.05, 12.396], [0.804, 5.964, 11.017], [6.739, 11.014, 7.451], [1.988, 9.474, 4.4], [8.405, 12.543, 10.459], [6.612, 8.693, 0.526], [3.616, 7.093, 2.236], [5.3, 7.769, 8.012]], "Te": [[9.54, 9.562, 13.156], [0.369, 2.105, 10.534], [12.578, 5.134, 14.005], [8.466, 4.499, 0.3], [10.725, 12.453, 7.037], [5.138, 1.706, 0.922], [11.34, 3.024, 2.619], [13.748, 12.864, 9.923], [6.945, 6.782, 4.003], [7.062, 0.722, 7.544], [7.865, 2.56, 10.446], [2.939, 0.614, 8.803], [7.673, 3.031, 4.022], [2.406, 10.465, 7.775], [7.929, 4.7, 8.516], [1.596, 0.183, 1.465], [13.58, 8.822, 13.383], [11.509, 5.006, 9.594], [5.046, 14.155, 12.061], [13.011, 4.907, 6.395], [12.627, 8.859, 8.619], [12.124, 12.661, 13.253], [10.112, 2.185, 6.539], [8.862, 8.57, 9.59], [5.319, 4.788, 12.92], [5.377, 10.3, 4.105], [2.352, 12.105, 13.172], [4.188, 0.64, 4.587]]}}, "structure_relaxed_by_dft": {"cubic_cell_side_angstrom": 14.335, "positions_angstrom": {"As": [[11.502, 0.516, 8.139], [13.14, 8.815, 4.662], [5.622, 10.647, 11.503], [13.129, 14.231, 4.745], [14.138, 7.377, 2.958], [1.881, 1.608, 5.432], [10.127, 8.061, 2.032], [0.134, 3.176, 0.47], [2.454, 4.035, 5.523], [1.123, 4.554, 7.513], [0.674, 11.874, 6.418], [13.965, 3.581, 2.855], [10.225, 5.865, 11.675], [4.548, 12.548, 10.269], [1.347, 9.132, 2.19], [2.165, 4.623, 0.395], [5.092, 7.254, 12.086], [8.005, 6.308, 10.627], [2.216, 12.32, 3.075], [0.09, 11.232, 2.402], [8.134, 13.188, 14.27], [9.356, 0.756, 0.829], [4.518, 3.998, 6.945], [1.755, 6.914, 7.059], [13.478, 1.253, 6.808], [3.071, 8.096, 13.249], [3.185, 3.354, 12.894], [3.15, 10.027, 11.713], [4.236, 4.208, 9.465], [3.655, 3.601, 2.162]], "Ge": [[1.867, 7.503, 9.444], [10.856, 8.04, 4.379], [2.114, 4.126, 10.799], [13.008, 11.424, 7.867], [4.608, 1.509, 7.075], [0.407, 1.323, 3.488], [8.444, 7.3, 6.577], [4.302, 11.321, 1.919], [5.479, 5.396, 1.753], [4.126, 6.675, 9.842], [9.446, 3.607, 12.279], [13.729, 7.416, 6.611], [9.483, 13.985, 3.011], [0.072, 11.335, 14.283], [0.981, 9.781, 10.018], [4.105, 7.985, 4.659], [6.118, 13.294, 1.57], [6.434, 9.55, 9.376], [10.195, 11.827, 0.342], [11.03, 1.13, 4.31], [12.737, 3.639, 11.568], [6.623, 12.93, 9.017], [7.635, 9.153, 2.87], [12.373, 7.712, 1.249], [9.126, 5.356, 3.23], [4.411, 8.999, 0.832], [7.647, 2.42, 1.519], [7.765, 0.158, 12.043], [11.887, 10.523, 11.877], [0.678, 13.936, 7.816]], "Se": [[10.629, 11.889, 2.702], [7.288, 13.412, 3.756], [9.543, 9.429, 5.784], [10.307, 5.885, 5.462], [11.195, 1.986, 12.334], [0.781, 6.08, 11.019], [6.759, 11.069, 7.556], [2.034, 9.45, 4.462], [8.466, 12.762, 10.502], [6.725, 8.602, 0.59], [3.678, 7.128, 2.299], [5.336, 7.846, 8.133]], "Te": [[9.641, 9.802, 13.161], [0.378, 2.152, 10.765], [12.904, 5.085, 13.867], [8.603, 4.519, 0.255], [10.785, 12.535, 7.049], [5.159, 1.715, 0.952], [11.425, 3.049, 2.533], [13.733, 12.909, 9.924], [6.977, 6.808, 4.209], [7.014, 0.731, 7.611], [7.8, 2.695, 10.492], [2.892, 0.582, 8.862], [7.685, 3.101, 4.005], [2.386, 10.51, 7.806], [7.989, 4.796, 8.478], [1.69, 0.126, 1.509], [13.635, 8.896, 13.459], [11.613, 5.014, 9.633], [5.071, 14.315, 12.099], [13.091, 4.872, 6.399], [12.778, 8.9, 8.705], [12.381, 12.869, 13.433], [10.12, 2.114, 6.521], [8.854, 8.622, 9.775], [5.354, 4.829, 13.123], [5.43, 10.335, 4.121], [2.398, 12.119, 13.201], [4.156, 0.638, 4.691]]}}, "run_times": ["melt and quench on a learned NEP in LAMMPS, and an anneal on PET-MAD-S 1.6, 6 runs (100 atoms): 1,067 to 1,243 s each on 4 vCPUs (AMD EPYC).", "r²SCAN+rVV10 relaxation in VASP, 6 runs (100 atoms): 319 to 1,003 s each on 16 vCPUs (AMD EPYC, Intel Xeon).", "r²SCAN response to a field in VASP, 3 runs (100 atoms): 2,189 to 2,812 s each on 16 vCPUs (AMD EPYC, Intel Xeon).", "r²SCAN+rVV10 force constants in VASP, 3 runs (100 atoms): 358 to 694 s each on 16 vCPUs (AMD EPYC, Intel Xeon).", "r²SCAN+rVV10 elastic constants in VASP, 6 runs (100 atoms): 733 to 1,293 s each on 16 vCPUs (AMD EPYC, Intel Xeon).", "HSE06 levels in VASP, 4 runs (100 atoms): 156 to 393 s each on 16 vCPUs (AMD EPYC, Intel Xeon).", "r²SCAN optical spectrum in VASP, 4 runs (100 atoms): 437 to 631 s each on 16 vCPUs (AMD EPYC, Intel Xeon).", "r²SCAN response to a field in VASP, with no result: 73 s on 16 vCPUs (Intel Xeon)."]}